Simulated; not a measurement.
{"fragment": "SiH2Cl2", "formula": "SiH2Cl2", "covered_by": "CO*, 12 in the cell, or 9.6 a nm²", "face": "tetragonal WSi₂(112)", "about": "Part of a network of reactions for the thermal atomic layer deposition of WSi2 on itself. The slab was cut from the crystal at rev-vdW-DF2's lattice (a = 3.226, c = 7.858 Å), and is 8.4 Å thick, with its lowest 57% of atoms held and Si outermost. In rev-vdW-DF2 it had the lowest surface energy of 19 endings of 9 low-index faces that aren't polar, each in its smallest cell, at chemical potentials midway between those of the film's equilibria with its two neighbouring solids. In rev-vdW-DF2's tests of this slab with Cl, CO and an adatom, a finer k-mesh than the energies' moved an energy of adsorption by up to 0.005 eV (0.3%), a wider cell (where the site was the same) by 0.04 eV (2.4%), and more held layers by 0.09 eV (5.5%), where the percentages are of those energies' mean size. Its outer atoms shift off their symmetric places, in patterns that lie within 0.02 eV a cell of one another. The film is taken to be this form of the crystal, though it may grow in another, or be amorphous.", "method": "Plane-wave PAW DFT in our DFT code. rev-vdW-DF2 made the structures and vibrations, from starts that learned potentials proposed, and r²SCAN+rVV10, optB88-vdW and RPBE are single points on those structures. optB88-vdW is close kin to rev-vdW-DF2, so their agreement shows little. RPBE has no dispersion, so it binds large fragments too weakly, to the slab and to each other. A star marks what is adsorbed. Energies are electronic, with no zero-point energy unless they say so. PET-MAD ran with D3 dispersion. The slab is W24Si60, with its lowest 48 atoms held, in a cell of 1.24 nm² by 27.5 Å, with a dipole correction. Its k-mesh is 2×2 shifted for structures and 3×3 for energies, which are extrapolated from a Gaussian smearing of 0.2 eV. Each energy had a search for lower electronic states. rev-vdW-DF2's also tested for a magnet, and the other methods have spin only where it found one. In a bond or a structure the slab's atoms are marked (s) and the layer's (l), and z is from the slab's highest atom under the layer alone. Atoms count as bonded within 1.22 times the sum of their covalent radii plus 0.1 Å, and hollows of different stacking aren't told apart. Wavenumbers are with the slab held still, so by the reduced mass the stretch of a bond to one of its atoms is too low, by up to about half where that atom is much the lighter. The layer is held still too, so the stretch of a heavy atom's bond to one of its light atoms can be several times too low. The layer's copies are spectators, and whatever the equation names is added to them. Every structure has that same count, which stay whole on the slab but are arranged anew, and its energy is taken against the layer alone, as its own search arranged it, which needn't be the lowest way. What is added can squeeze the spectators into the rest of a small cell, which can cost more than on a wide face at this coverage. Only a metal atom that is added, bare or in a complex, may bond to spectators, and not if one of its ligands is their like. Any other bond to one counts as another species, and so as another step. Whether such a layer would form, or last at a process's temperature, isn't tested here.", "the_layer_alone_in_rev-vdW-DF2": {"copies_by_their_bonds": {"C to 2 Si": 5, "C to 1 W": 3, "C to 1 Si and 1 W": 3, "C to 1 Si": 1}, "it_rebuilds_the_face": "It moves atoms of the slab by up to about 1.7 Å."}, "known_errors": ["Against 9 binding energies of H, O and small molecules on Ru, Rh and Ir, derived from measurements, the mean absolute error was 0.33 eV (29% of the mean size) in rev-vdW-DF2, 0.49 (43%) in r²SCAN+rVV10, 0.33 (29%) in optB88-vdW and 0.29 (25%) in RPBE. In rev-vdW-DF2, all of them were too strong. RPBE's error is mostly that of NH₃ and two alkanes, which it binds too weakly or not at all. In rev-vdW-DF2, 7 differences between them of over 0.2 eV (0.61 on average) were 25% off, and 100% had the right sign. So rev-vdW-DF2 missed our pass mark (0.2 eV and 25%, with differences under 50% off and 85% right in sign). Trends between faces are barely tested. No measured case had a halogen, a precursor or a large ligand, or was on Mo or a compound.", "That check is of clean faces. Among spectators only two values were checked, water's binding among O on Ru and CO's barrier to burning among O on Rh (with 0.44 of a layer, against the measured 0.5), and the mean absolute error was 0.18 eV (20% of the mean size) in rev-vdW-DF2, 0.33 (37%) in r²SCAN+rVV10, 0.18 (21%) in optB88-vdW and 0.27 (30%) in RPBE. These are too few for a pass.", "A lower arrangement may exist. A fragment that is no step's reactant has seldom had such a start.", "Of 161 random states and tops on covered faces, a search twice as long from another seed found one lower by over 0.1 eV for 29 (18%), by 1.12 eV at most, and only a higher one for 25. It found one for 1 of the 2 that had none.", "In 14 random cases with no spin in the narrower cells, VASP's r²SCAN+rVV10 gave the saddles' heights over their two ends within 0.008 eV of this program's on average (1.0% of their mean size), and 0.04 eV at worst."], "search": "The learned potential PET-MAD relaxed 112 starts, and then 64 changes to the lowest. The starts brought the free molecule down onto the layer or into a hole in it, or took its poses from the clean face, so a lower form may lie behind a barrier. Some were set aside, as two spectators came within bonding distance (28 starts); one of the slab's atoms left its site (16 starts). Another learned potential relaxed the lowest again. DFT relaxed 6 of the proposed structures.", "reaction": "SiH2Cl2(g) → SiH2Cl2*", "its_energy_eV": {"covered": {"rev-vdW-DF2": -0.32, "r²SCAN+rVV10": -0.36, "optB88-vdW": -0.45, "RPBE": 0.26, "range": "0.71 eV, 204% of their mean size (0.13 eV without RPBE)", "signs": "differ, but only by RPBE's"}, "clean": {"rev-vdW-DF2": -0.38, "r²SCAN+rVV10": -0.39, "optB88-vdW": -0.46, "RPBE": 0.18}}, "rise_from_the_clean_face_eV": {"rev-vdW-DF2": 0.07, "r²SCAN+rVV10": 0.03, "optB88-vdW": 0.0, "RPBE": 0.08, "range": "0.08 eV, of values near zero (0.07 eV without RPBE)", "signs": "too near zero to tell"}, "in_rev-vdW-DF2": {"bonded": "it lies clear of the slab", "bonded_on_the_clean_face": "no bond to the slab", "bonds_to_the_slab_Å": "none, and the nearest contact is 3.80 Å", "own_bonds_Å": {"Cl1–Si2": 2.05, "Si2–H3": 1.48, "Si2–H4": 1.48, "Si2–Cl5": 2.07}, "bader_charge_e": 0.03, "bader_charges_e": {"Cl1": -0.73, "Si2": 2.75, "H3": -0.63, "H4": -0.62, "Cl5": -0.73}, "work_function_eV": {"the_layer_alone": 5.72, "with_it": 5.44}, "wavenumbers_cm-1": "27 28 44 48 64 85 182 495 552 579 684 836 925 2204 2222", "to_the_nearest_spectators_Å": ["H4–O(l) 3.10", "Cl5–O(l) 3.21", "Cl5–O(l) 3.30"], "structure_Å": "Cl1 0.00 0.00 4.23; Si2 1.97 0.39 4.64; H3 2.21 0.13 6.08; H4 2.30 1.77 4.22; Cl5 3.18 -0.92 3.58; O(l) 3.52 3.56 2.00; O(l) 0.94 -2.02 1.56; O(l) 5.50 1.39 3.18"}, "doubts": ["Some of these results are doubtful; see the notes after them."], "notes_on_the_results": {"doubts": ["SiH2Cl2*, with the layer, moves an atom of the slab by about 1.79 Å, so it doesn't simply lie on the face as that was cut.", "The layer itself may not last. In rev-vdW-DF2 a structure of it in which one of the slab's atoms left its site lay 1.03 eV lower, and was set aside."]}, "run_times": ["a search for a fragment's layers with the learned potential PET-MAD (140 atoms): 8,206 s on 16 vCPUs (AMD EPYC).", "anneals by molecular dynamics, and relaxations with a learned potential, and not DFT (108 atoms): 87 s on one shared H100.", "relaxations with a learned potential, and not DFT, 2 runs (108 to 113 atoms): 1 to 2 s each on one shared H100.", "rev-vdW-DF2 relaxation of a slab in our DFT code, 11 runs (108 to 113 atoms): 227 to 819 s each on 16 vCPUs (AMD EPYC, Intel Xeon).", "rev-vdW-DF2 single point on a slab in our DFT code, with a search for lower electronic states, 6 runs (108 to 113 atoms): 23 to 741 s each on 16 vCPUs (AMD EPYC, Intel Xeon).", "a search for a fragment's poses with the learned potential PET-MAD (89 atoms): 483 s on 16 vCPUs (AMD EPYC).", "a search for a fragment's poses among spectators with the learned potential PET-MAD (113 atoms): 961 s on 16 vCPUs (Intel Xeon).", "r²SCAN+rVV10 single point on a slab in our DFT code, with a search for lower electronic states, 3 runs (108 to 113 atoms): 214 to 689 s each on 16 vCPUs (Intel Xeon).", "optB88-vdW single point on a slab in our DFT code, with a search for lower electronic states, 3 runs (108 to 113 atoms): 66 to 72 s each on 16 vCPUs (Intel Xeon).", "RPBE single point on a slab in our DFT code, with a search for lower electronic states, 3 runs (108 to 113 atoms): 48 to 112 s each on 16 vCPUs (AMD EPYC, Intel Xeon).", "rev-vdW-DF2 force constants of an adsorbate by finite differences in our DFT code (113 atoms): 857 s on 16 vCPUs (Intel Xeon)."]}